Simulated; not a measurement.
{"formula": "K4YNp3Se8", "space_group": "R-3m", "property": "electric field gradients and quadrupole couplings", "method": {"name": "r²SCAN+rVV10", "program": "dft", "known_error": "In our tests on 74 crystals, none a known magnet or with a U, 83 quadrupole couplings lay typically 10% from the measured ones, but small ones can be far off, and in four salts with nearly degenerate d orbitals Fe's Mössbauer splittings were mostly 1.6 to 3 times too large."}, "notes": ["The gradients are for atoms at rest. Vzz is the tensor's principal value of largest size. A coupling is the size of eQVzz/h, for the isotope's tabulated quadrupole moment Q (Stone, IAEA, INDC(NDS)-0833, 2021). A site's number counts its element's sites in the structure's order.", "Spin–orbit coupling is left out, which can move the gradients at and beside Np. In our tests it moved some heavy elements' by next to nothing, and Bi's in Bi₂Se₃ by over half.", "The gradients are those of the magnetic state, whose order, uneven filling of the orbitals or slight distortion can give a site a gradient or an asymmetry that the structure's symmetry forbids. Where it makes a site's atoms differ, the largest is given. An NQR line leaves out the hyperfine field of that order, which would split it.", "The remaining notes are on the crystal's structure and ground state.", "A partly filled 5f shell has several states in r²SCAN, and a calculation can end in one that is up to 0.1 eV per atom above the lowest, with another gap and another ranking of the magnetic orders.", "The ground state's moments on neptunium are the spins alone, without the orbital moments that spin–orbit coupling brings. The real moments on neptunium, and their order, may be quite different, or they may vanish.", "r²SCAN puts the filled 5f levels of neptunium too high and the empty ones too low, so the real gap may be much wider than r²SCAN's.", "The ground state's two gaps alone don't show whether spin–orbit coupling has inverted the bands.", "With spin–orbit coupling a gap in r²SCAN+rVV10 is usually too narrow, unless the bands are inverted, so it needn't be nearer the real one than the gap without.", "r²SCAN+rVV10 can choose the wrong magnetic order, or give one to a crystal that really has none."], "values": {"sites": {"K1": {"Vzz_1e21_V_per_m2": -1.02, "asymmetry": 0.0, "Vzz_axis": "along c", "isotope": "39K", "quadrupole_coupling_size_MHz": 1.49, "highest_NQR_line_MHz": 0.744}, "K2": {"Vzz_1e21_V_per_m2": -1.25, "asymmetry": 0.13, "Vzz_axis": "along c", "isotope": "39K", "quadrupole_coupling_size_MHz": 1.83, "highest_NQR_line_MHz": 0.917}, "Y": {"Vzz_1e21_V_per_m2": 0.96, "asymmetry": 0.0}, "Np": {"Vzz_1e21_V_per_m2": null}, "Se1": {"Vzz_1e21_V_per_m2": 0.063, "asymmetry": 0.0}, "Se2": {"Vzz_1e21_V_per_m2": 2.1, "asymmetry": 0.13}}}, "structure": {"cell": {"a": 8.553, "c": 22.655}, "sites": [["K", "3a", 0, 0, 0], ["K", "9e", 0.5, 0, 0], ["Y", "3b", 0, 0, 0.5], ["Np", "9d", 0.5, 0, 0.5], ["Se", "6c", 0, 0, 0.2377], ["Se", "18h", 0.1635, 0.8365, 0.5702]], "relaxed_in": "r²SCAN+rVV10", "starting_structure": "a calculated one from the Alexandria database"}, "ground_state": {"method": "r²SCAN+rVV10", "program": "dft", "energy_above_hull_meV_per_atom": 0, "magnetic_order": "ferromagnetic"}, "notes_on_the_results": {"notes": ["In 10²¹ V/m², Vzz comes out as +10.5 (asymmetry 0.43) at Np. That isn't given as a value, since the f shell may be partly filled, and this calculation can't be relied on for which of its orbitals are filled."]}, "run_times": {"this_property": ["r²SCAN+rVV10 single point with electric field gradients (16 atoms, 256 k-points, spin-polarised): 17 min on 16 vCPUs (Intel Xeon)."]}}